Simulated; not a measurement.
{"material": "monolayer WS₂ on CoSi₂(111)", "family": "contacts to monolayer semiconductors", "design": {"channel": "WS2", "contact": "CoSi2", "face": null}, "system": "monolayer WS₂ on CoSi₂(111)", "channel": "WS₂", "contact": "CoSi₂", "contact_structure": "fluorite", "contact_face": "(111)", "method": "One unstrained sheet on a slab of the contact, relaxed in r²SCAN+rVV10 by our DFT code, with 0.1 eV of Gaussian smearing, from a structure that the learned potential PET-MAD had chosen and relaxed. The free sheet's HSE06 band edges, with spin–orbit shifts from r²SCAN in VASP, are placed by the electrostatic potential at the sheet's innermost atoms. The values are the cells' weighted mean.", "check_against_measurements": {"summary": "Against published spectra of 18 monolayers on clean conductors (such as those of Bruix et al.), hole barriers were 0.20 eV off (root mean square, and 0.64 at worst), and the change from one channel to another 0.13 eV off, while three monolayer transistors' electron barriers (Xing et al. and Liu et al.) were 0.16 to 0.63 eV under the calculated ones. The change from one contact to another is much less sure: in those spectra it was 0.23 eV off, no better than predicting no change (0.20), and in devices, mostly of thicker flakes that were calculated as one sheet, it was 0.34 eV off against 0.42, a gain that rests on one laboratory's series, with only 5 of 14 large calculated changes measured at half their size or more. One more measured contact gave no result, as its relaxation didn't settle. A later comparison, with one spectrum each of MoSSe, WSSe, PtTe₂, phosphorene, arsenene and PbI₂ (such as that of Sakano et al.), was worse: their hole barriers were 0.38 eV off (0.73 for phosphorene), and a change of channel 0.41 eV, against 0.73 for predicting none. Beyond those, only the dichalcogenides of Mo and W, PtSe₂, InSe and GaSe were compared. The other properties, the metallic compounds and most of the other contacts weren't.", "properties": {"electron barrier": {"bar": "missed, with an error of 0.23 eV in a change of contact in spectra, against 0.20 for predicting no change, though it met the bar in devices and, over all the spectra, for a change of channel", "least_change_taken_as_resolved": "0.45 eV"}, "hole barrier": {"bar": "missed, with an error of 0.23 eV in a change of contact in spectra, against 0.20 for predicting no change, though it met the bar in devices and, over all the spectra, for a change of channel", "least_change_taken_as_resolved": "0.45 eV"}}, "failed": {"a barrier's change between two contacts, against spectra": "an error in a change of 0.23 eV, against a bar of 0.40 and 0.20 for predicting no change, though it beat that against devices"}}, "limits": "This is an ideal, clean and static contact to an undoped sheet, unlike a metal that is evaporated straight onto one. The free sheet's edges are moved rigidly, which leaves out the contact's screening of the gap and the mixing of their states. Barriers read from transistors can be far lower. Only pure Fe, Co and Ni have spin, and no charge density wave is looked for, though a contact's free top layer can relax into one. The sheet can shift one thin slab's work function by up to about 0.3 eV.", "definitions": "The electron barrier is the sheet's conduction edge less the Fermi level, and the hole barrier the Fermi level less its valence edge. The spacing is between the two facing planes of atoms. The work of separation parts the two without letting either relax.", "free_sheet": {"structure": "2H", "lattice_A": [3.17, 3.17], "ionisation_energy_eV": 5.89, "electron_affinity_eV": 3.823}, "values": {"electron_barrier_eV": 1.285, "hole_barrier_eV": 0.781, "work_function_of_slab_underside_eV": 5.23, "vacuum_level_change_on_adding_sheet_eV": -0.106, "rigid_work_of_separation_J_per_m2": 0.361, "spacing_between_outer_planes_A": 3.186}, "cells": [{"contact_thickness": "9 planes", "contact_strains": [-0.0247, -0.0247], "area_A2": 34.8, "weight": 0.5, "values": {"electron_barrier_eV": 1.35, "hole_barrier_eV": 0.716, "work_function_of_slab_underside_eV": 5.268, "vacuum_level_change_on_adding_sheet_eV": -0.08, "rigid_work_of_separation_J_per_m2": 0.351, "spacing_between_outer_planes_A": 3.205}, "largest_force_eV_per_A": 0.013, "structure_from_learned_potential": {"cell_A": [[6.339, 0.0, 0.0], [-3.17, 5.49, 0.0], [0.0, 0.0, 28.018]], "symbols": ["W", "S", "S", "W", "S", "S", "W", "S", "S", "W", "S", "S", "Si", "Si", "Si", "Co", "Co", "Co", "Si", "Si", "Si", "Si", "Si", "Si", "Co", "Co", "Co", "Si", "Si", "Si", "Si", "Si", "Si", "Co", "Co", "Co", "Si", "Si", "Si"], "positions_A": [[3.122, 2.139, 19.457], [3.124, 3.971, 21.017], [3.128, 3.97, 17.894], [1.539, 4.882, 19.452], [1.538, 6.713, 21.018], [1.536, 6.712, 17.897], [6.292, 2.138, 19.454], [6.293, 3.97, 21.016], [6.294, 3.966, 17.885], [4.709, 4.885, 19.452], [4.706, 6.714, 21.018], [4.708, 6.716, 17.893], [0.001, -0.002, 14.621], [3.168, 1.828, 14.621], [-0.0, 3.661, 14.644], [2.108, 3.656, 13.969], [-1.056, 5.484, 13.965], [-1.053, 1.831, 13.97], [1.057, 1.826, 13.128], [-2.115, 3.657, 13.13], [1.058, 5.488, 13.131], [2.113, 3.66, 11.66], [-1.056, 5.49, 11.66], [5.283, 1.83, 11.66], [1.056, 1.83, 10.824], [-2.113, 3.66, 10.824], [1.056, 5.49, 10.824], [0.0, 0.0, 9.986], [3.17, 1.83, 9.986], [0.0, 3.66, 9.986], [1.056, 1.83, 8.511], [4.226, 3.66, 8.511], [4.226, 0.0, 8.511], [0.0, 0.0, 7.665], [3.17, 1.83, 7.665], [0.0, 3.66, 7.665], [2.113, 3.66, 7.0], [-1.056, 5.49, 7.0], [5.283, 1.83, 7.0]]}, "structure_after_dft": {"cell_A": [[6.339, 0.0, 0.0], [-3.17, 5.49, 0.0], [0.0, 0.0, 28.018]], "symbols": ["W", "S", "S", "W", "S", "S", "W", "S", "S", "W", "S", "S", "Si", "Si", "Si", "Co", "Co", "Co", "Si", "Si", "Si", "Si", "Si", "Si", "Co", "Co", "Co", "Si", "Si", "Si", "Si", "Si", "Si", "Co", "Co", "Co", "Si", "Si", "Si"], "positions_A": [[3.122, 2.136, 19.505], [3.125, 3.967, 21.068], [3.128, 3.966, 17.94], [1.54, 4.879, 19.504], [1.535, 6.708, 21.068], [1.534, 6.707, 17.941], [6.288, 2.135, 19.504], [6.292, 3.966, 21.066], [6.292, 3.964, 17.942], [4.708, 4.885, 19.503], [4.705, 6.713, 21.067], [4.703, 6.716, 17.937], [0.003, -0.001, 14.724], [3.166, 1.828, 14.719], [-0.0, 3.665, 14.762], [2.104, 3.66, 13.987], [-1.054, 5.483, 13.982], [-1.05, 1.839, 13.989], [1.058, 1.827, 13.11], [-2.117, 3.659, 13.111], [1.058, 5.493, 13.113], [2.113, 3.66, 11.678], [-1.056, 5.49, 11.678], [5.283, 1.83, 11.678], [1.056, 1.83, 10.799], [-2.113, 3.66, 10.799], [1.056, 5.49, 10.799], [0.0, 0.0, 9.922], [3.17, 1.83, 9.922], [0.0, 3.66, 9.922], [1.056, 1.83, 8.488], [4.226, 3.66, 8.488], [4.226, 0.0, 8.488], [0.0, 0.0, 7.612], [3.17, 1.83, 7.612], [0.0, 3.66, 7.612], [2.113, 3.66, 6.868], [-1.056, 5.49, 6.868], [5.283, 1.83, 6.868]]}}, {"contact_thickness": "12 planes", "contact_strains": [-0.0247, -0.0247], "area_A2": 34.8, "weight": 0.5, "values": {"electron_barrier_eV": 1.221, "hole_barrier_eV": 0.846, "work_function_of_slab_underside_eV": 5.192, "vacuum_level_change_on_adding_sheet_eV": -0.133, "rigid_work_of_separation_J_per_m2": 0.371, "spacing_between_outer_planes_A": 3.167}, "largest_force_eV_per_A": 0.015, "structure_from_learned_potential": {"cell_A": [[6.339, 0.0, 0.0], [-3.17, 5.49, 0.0], [0.0, 0.0, 31.152]], "symbols": ["W", "S", "S", "W", "S", "S", "W", "S", "S", "W", "S", "S", "Si", "Si", "Si", "Co", "Co", "Co", "Si", "Si", "Si", "Si", "Si", "Si", "Co", "Co", "Co", "Si", "Si", "Si", "Si", "Si", "Si", "Co", "Co", "Co", "Si", "Si", "Si", "Si", "Si", "Si", "Co", "Co", "Co", "Si", "Si", "Si"], "positions_A": [[0.208, 0.09, 22.591], [0.209, 1.922, 24.152], [0.214, 1.919, 21.028], [-1.376, 2.833, 22.586], [-1.376, 4.664, 24.152], [-1.376, 4.661, 21.03], [3.377, 0.09, 22.587], [3.378, 1.921, 24.15], [3.377, 1.92, 21.019], [1.793, 2.836, 22.587], [1.792, 4.666, 24.152], [1.794, 4.668, 21.029], [-0.002, -0.001, 17.742], [3.17, 1.829, 17.766], [-0.001, 3.658, 17.743], [2.114, 3.651, 17.092], [-1.055, 5.492, 17.093], [-1.061, 1.826, 17.09], [1.054, 1.826, 16.252], [-2.112, 3.657, 16.255], [1.056, 5.484, 16.254], [2.113, 3.66, 14.784], [-1.056, 5.49, 14.784], [5.283, 1.83, 14.784], [1.056, 1.83, 13.954], [-2.113, 3.66, 13.954], [1.056, 5.49, 13.954], [0.0, 0.0, 13.124], [3.17, 1.83, 13.124], [0.0, 3.66, 13.124], [1.056, 1.83, 11.648], [4.226, 3.66, 11.648], [4.226, 0.0, 11.648], [0.0, 0.0, 10.817], [3.17, 1.83, 10.817], [0.0, 3.66, 10.817], [2.113, 3.66, 9.984], [-1.056, 5.49, 9.984], [5.283, 1.83, 9.984], [0.0, 0.0, 8.511], [3.17, 1.83, 8.511], [0.0, 3.66, 8.511], [2.113, 3.66, 7.664], [-1.056, 5.49, 7.664], [5.283, 1.83, 7.664], [1.056, 1.83, 7.0], [4.226, 3.66, 7.0], [4.226, 0.0, 7.0]]}, "structure_after_dft": {"cell_A": [[6.339, 0.0, 0.0], [-3.17, 5.49, 0.0], [0.0, 0.0, 31.152]], "symbols": ["W", "S", "S", "W", "S", "S", "W", "S", "S", "W", "S", "S", "Si", "Si", "Si", "Co", "Co", "Co", "Si", "Si", "Si", "Si", "Si", "Si", "Co", "Co", "Co", "Si", "Si", "Si", "Si", "Si", "Si", "Co", "Co", "Co", "Si", "Si", "Si", "Si", "Si", "Si", "Co", "Co", "Co", "Si", "Si", "Si"], "positions_A": [[0.21, 0.092, 22.574], [0.212, 1.923, 24.136], [0.216, 1.922, 21.006], [-1.373, 2.833, 22.571], [-1.376, 4.663, 24.136], [-1.378, 4.661, 21.01], [3.375, 0.091, 22.572], [3.379, 1.922, 24.134], [3.377, 1.922, 21.009], [1.796, 2.841, 22.572], [1.792, 4.669, 24.136], [1.792, 4.673, 21.008], [-0.001, 0.002, 17.828], [3.173, 1.833, 17.865], [0.002, 3.658, 17.831], [2.117, 3.654, 17.098], [-1.052, 5.498, 17.102], [-1.061, 1.832, 17.097], [1.055, 1.83, 16.259], [-2.11, 3.664, 16.261], [1.059, 5.488, 16.261], [2.113, 3.66, 14.794], [-1.056, 5.49, 14.794], [5.283, 1.83, 14.794], [1.056, 1.83, 13.956], [-2.113, 3.66, 13.956], [1.056, 5.49, 13.956], [0.0, 0.0, 13.128], [3.17, 1.83, 13.128], [0.0, 3.66, 13.128], [1.056, 1.83, 11.654], [4.226, 3.66, 11.654], [4.226, 0.0, 11.654], [0.0, 0.0, 10.825], [3.17, 1.83, 10.825], [0.0, 3.66, 10.825], [2.113, 3.66, 9.986], [-1.056, 5.49, 9.986], [5.283, 1.83, 9.986], [0.0, 0.0, 8.522], [3.17, 1.83, 8.522], [0.0, 3.66, 8.522], [2.113, 3.66, 7.677], [-1.056, 5.49, 7.677], [5.283, 1.83, 7.677], [1.056, 1.83, 6.939], [4.226, 3.66, 6.939], [4.226, 0.0, 6.939]]}}], "run_times": ["starting structure from the learned potential PET-MAD, 2 runs (39 to 48 atoms): 28 to 33 s each on 16 vCPUs (AMD EPYC).", "r²SCAN+rVV10 relaxation in our DFT code, 2 runs (39 to 48 atoms): 191 to 328 s each on 16 vCPUs (AMD EPYC).", "r²SCAN+rVV10 single point in our DFT code, 2 runs (39 to 48 atoms): 109 to 110 s each on 16 vCPUs (AMD EPYC, Intel Xeon).", "r²SCAN+rVV10 single points on the whole and its two parts in our DFT code, 2 runs (39 to 48 atoms): 62 to 128 s each on 16 vCPUs (AMD EPYC)."]}